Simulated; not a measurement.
{"formula": "MgMnPt2", "space_group": "I4/mmm", "property": "magnetic ground state among collinear orders", "method": {"name": "r²SCAN", "program": "dft", "known_error": "On metals of V to Ni other than oxides and halides in our tests, it told rightly whether a magnet has a net moment or is an antiferromagnet in 82 of 96, made strong magnets' net moments 14% too large on average, and gave moments to 13 of 22 that have no magnetic order. Its competing phases and elements may have used any of our builds. Put on one zero, their energies agreed within 0.13 meV per atom in nine of ten, but about one magnetic run in fifty ended in another state."}, "notes": ["The moments are spins alone, and a site's is that within a sphere whose radius is about 0.4 of its atom's shortest bond.", "The values with spin–orbit coupling rest on a further run, with no atom moved and the spins started along c. All the others leave it out.", "Plain r²SCAN's moments in the antiferromagnetic metals that we tested were about right where the measured ones are large, but 1 to 2 μB too high where those are about 2 μB or less. Plain r²SCAN also gives moments, small or large, to many metals that have no magnetic order."], "caution": "Some of these results are doubtful; see the notes after them.", "structure": {"cell": {"a": 4.125, "c": 7.119}, "sites": [["Mg", "2a", 0, 0, 0], ["Mn", "2b", 0, 0, 0.5], ["Pt", "4d", 0, 0.5, 0.25]], "relaxed_in": "r²SCAN", "starting_structure": "a calculated one from the Open Quantum Materials Database"}, "values": {"magnetic_order": "antiferromagnetic", "kind_of_order_is_decided_in_this_method": true, "net_moment_μB_per_formula_unit": 0.0, "site_moments_μB": {"Mg": [0.03, -0.03], "Mn": [4.1, -4.1]}, "with_spin_orbit": {"sizes_of_spin_moments_μB": {"Mn": 4.09}}, "without_it_on_the_same_k_points": {"sizes_of_spin_moments_μB": {"Mn": 4.11}}, "list_of_orders": [{"order": "the ground state's order (spins opposed in none of the Mn–Mn pairs at 4.16 Å, all at 4.58 Å and none at 7.01 Å)", "energy_meV_per_magnetic_atom": -55}, {"order": "spins opposed in half of the Mn–Mn pairs at 4.16 Å, half at 4.58 Å and all at 7.01 Å", "energy_meV_per_magnetic_atom": -28}, {"order": "spins opposed in none of the Mn–Mn pairs at 4.16 Å, half at 4.58 Å and all at 7.01 Å", "energy_meV_per_magnetic_atom": -10.7}, {"order": "spins opposed in half of the Mn–Mn pairs at 4.16 Å, half at 4.58 Å and none at 7.01 Å", "energy_meV_per_magnetic_atom": -6.0}, {"order": "parallel spins", "energy_meV_per_magnetic_atom": 0}, {"order": "spins opposed in all of the Mn–Mn pairs at 4.16 Å, half at 4.58 Å and none at 7.01 Å", "energy_meV_per_magnetic_atom": 5.5}]}, "ground_state": {"method": "r²SCAN", "program": "dft", "energy_above_hull_meV_per_atom": 27}, "notes_on_the_results": {"notes": ["By their coarse meshes of k-points, the list's energies can be several meV off.", "Spins are parallel out to 4.12 Å, and opposed in all of the Mn–Mn pairs at 4.60 Å and in none at 5.83 Å. The spins form alternating (001) layers, 3.6 Å apart.", "This is the lowest state found from seven collinear starts. The list's distances and energies, per Mn, are from rougher runs with fewer k-points, on the structure relaxed from parallel spins. With the two compared states relaxed and with the full k-points, this state lies 65 meV per Mn below parallel spins. The list leaves out further states, from +20 up."]}}